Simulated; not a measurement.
{"formula": "BaMo3(BO3)4", "space_group": "C2", "property": "electric field gradients and quadrupole couplings", "method": {"name": "r²SCAN+U (U = 2.7 eV on Mo)", "program": "dft", "known_error": "In our tests on 74 crystals, none a known magnet or with a U, 83 quadrupole couplings lay typically 10% from the measured ones, but small ones can be far off, and in four salts with nearly degenerate d orbitals Fe's Mössbauer splittings were mostly 1.6 to 3 times too large."}, "notes": ["The gradients are for atoms at rest. Vzz is the tensor's principal value of largest size. A coupling is the size of eQVzz/h, for the isotope's tabulated quadrupole moment Q (Stone, IAEA, INDC(NDS)-0833, 2021). A site's number counts its element's sites in the structure's order.", "The gradients are those of the magnetic state, whose order, uneven filling of the orbitals or slight distortion can give a site a gradient or an asymmetry that the structure's symmetry forbids. Where it makes a site's atoms differ, the largest is given. An NQR line leaves out the hyperfine field of that order, which would split it.", "The remaining notes are on the crystal's structure and ground state.", "The gap in r²SCAN+U may be too narrow, but a U on Mo or W can also open a gap in a crystal that is really a metal.", "r²SCAN+U can choose the wrong magnetic order, or give one to a crystal that really has none.", "With a U, an order of the d orbitals can distort a crystal far more than it really does."], "caution": "Some of these results are doubtful; see the notes after them.", "structure": {"cell": {"a": 7.881, "b": 9.833, "c": 6.368, "beta": 111.31}, "sites": [["Ba", "2a", 0, 0, 0], ["Mo", "2a", 0, 0.4409, 0], ["Mo", "4c", 0.2229, 0.7763, 0.5573], ["B", "2b", 0, 0.0587, 0.5], ["B", "2b", 0, 0.4984, 0.5], ["B", "4c", 0.2203, 0.7189, 0.0646], ["O", "2b", 0, 0.6378, 0.5], ["O", "2b", 0, 0.9166, 0.5], ["O", "4c", 0.0631, 0.4276, 0.354], ["O", "4c", 0.0894, 0.1226, 0.3826], ["O", "4c", 0.1797, 0.7887, 0.2196], ["O", "4c", 0.182, 0.5832, 0.0175], ["O", "4c", 0.1992, 0.2897, 0.07]], "relaxed_in": "r²SCAN+U (U = 2.7 eV on Mo)", "starting_structure": "a calculated one from the Alexandria database"}, "values": {"sites": {"Ba": {"Vzz_1e21_V_per_m2": -9.97, "asymmetry": 0.63, "isotope": "137Ba", "quadrupole_coupling_size_MHz": 56.9, "highest_NQR_line_MHz": 30.3}, "Mo1": {"Vzz_1e21_V_per_m2": -11.0, "asymmetry": 0.36, "isotope": "95Mo", "quadrupole_coupling_size_MHz": 5.86, "highest_NQR_line_MHz": 1.72}, "Mo2": {"Vzz_1e21_V_per_m2": -5.59, "asymmetry": 0.31, "isotope": "95Mo", "quadrupole_coupling_size_MHz": 2.97, "highest_NQR_line_MHz": 0.876}, "B1": {"Vzz_1e21_V_per_m2": 2.66, "asymmetry": 0.19, "Vzz_axis": "at 87° to its shortest bond (to O)", "isotope": "11B", "quadrupole_coupling_size_MHz": 2.61, "highest_NQR_line_MHz": 1.31}, "B2": {"Vzz_1e21_V_per_m2": 2.79, "asymmetry": 0.07, "Vzz_axis": "at 90° to its shortest bond (to O)", "isotope": "11B", "quadrupole_coupling_size_MHz": 2.74, "highest_NQR_line_MHz": 1.37}, "B3": {"Vzz_1e21_V_per_m2": 2.56, "asymmetry": 0.32, "Vzz_axis": "at 87° to its shortest bond (to O)", "isotope": "11B", "quadrupole_coupling_size_MHz": 2.51, "highest_NQR_line_MHz": 1.28}, "O1": {"Vzz_1e21_V_per_m2": -9.01, "asymmetry": 0.45, "isotope": "17O", "quadrupole_coupling_size_MHz": 5.58, "highest_NQR_line_MHz": 1.61}, "O2": {"Vzz_1e21_V_per_m2": -6.75, "asymmetry": 0.68, "isotope": "17O", "quadrupole_coupling_size_MHz": 4.18, "highest_NQR_line_MHz": 1.16}, "O3": {"Vzz_1e21_V_per_m2": -8.92, "asymmetry": 0.6, "isotope": "17O", "quadrupole_coupling_size_MHz": 5.52, "highest_NQR_line_MHz": 1.56}, "O4": {"Vzz_1e21_V_per_m2": 6.89, "asymmetry": 0.99, "isotope": "17O", "quadrupole_coupling_size_MHz": 4.26, "highest_NQR_line_MHz": 1.13}, "O5": {"Vzz_1e21_V_per_m2": -7.03, "asymmetry": 0.97, "isotope": "17O", "quadrupole_coupling_size_MHz": 4.35, "highest_NQR_line_MHz": 1.16}, "O6": {"Vzz_1e21_V_per_m2": -7.74, "asymmetry": 0.99, "isotope": "17O", "quadrupole_coupling_size_MHz": 4.79, "highest_NQR_line_MHz": 1.27}, "O7": {"Vzz_1e21_V_per_m2": 5.85, "asymmetry": 0.78, "isotope": "17O", "quadrupole_coupling_size_MHz": 3.62, "highest_NQR_line_MHz": 0.992}}}, "ground_state": {"method": "r²SCAN+U", "program": "dft", "energy_above_hull_meV_per_atom": 66, "magnetic_order": "antiferromagnetic"}, "notes_on_the_results": {"notes": ["By Löwdin's projections, B1's p orbital along the axis of Vzz holds 0.53 electrons, and the two across it 0.64 each on average; B2's p orbital along the axis of Vzz holds 0.49 electrons, and the two across it 0.63 each on average; B3's p orbital along the axis of Vzz holds 0.52 electrons, and the two across it 0.64 each on average. These counts move charge from anions to cations, so they compare only between sites with like neighbours, and to about 0.03 electron. In our tests an imbalance of under 0.2 electron followed the gradient poorly.", "Where the asymmetry is near 1, Vzz's sign and axis say little.", "The remaining notes are on the crystal's structure and ground state.", "The crystal's relaxation began in space group R32 with 20 atoms in the primitive cell, and didn't keep that symmetry.", "Against the structure on which the magnetic orders were first compared, the lowest one's relaxation shifts atoms by up to 0.11 Å.", "The electrons with a U may settle in several states, and this is the lowest that a search found in this cell.", "A U works against bonds between atoms of Mo or W, and favours moments in their place. In this crystal, atoms of Mo or W have moments, and their polyhedra share edges or faces. Not all such neighbours really bond. But if these do, their moments, their couplings and the gap may be false, and a form with shorter bonds may be more stable. An oxide may also seem much more stable than it is: of 36 with such moments, the U lowered the energy above the hull in 28, and by over 100 meV per atom in 11."]}, "run_times": {"this_property": ["r²SCAN+U single point with electric field gradients (40 atoms, 96 k-points, spin-polarised): 67 s on 16 vCPUs (AMD EPYC).", "r²SCAN+U single point (40 atoms, 96 k-points, spin-polarised): 78 s on 16 vCPUs (AMD EPYC).", "Together these used 39 vCPU-minutes."]}}